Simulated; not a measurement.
{"formula": "Gd2Zn6Ge3", "space_group": "P-62m", "property": "surface energy and work function", "of": {"face": "(1 0 -1 0)", "termination": "Ge, with Gd at 0.34 Å beneath it as cut"}, "method": {"name": "r²SCAN on a slab", "program": "dft", "known_error": "In our r²SCAN tests on four faces of Fe and Ni, work functions were 0.25 to 1.0 eV too low, and Fe's mean surface energy matched measurement; other magnets' are untested."}, "notes": ["The slab was started in the crystal's magnetic order, and no other was tried at the face.", "The surface stress is rough: in our test on one face of a metal, it went from 0.8 to 1.9 N/m with the mesh and the thickness.", "The moments are sizes, for each element's outermost atoms, however deep those lie. Each is within a sphere whose radius is about 0.4 of its atom's shortest bond, so a change in that bond at the face changes the value by that alone.", "The cut breaks 19.8 Gd–Zn (3.20 to 3.37 Å), 13.2 Gd–Ge (3.09 Å) and 6.6 Zn–Ge (2.48 Å) bonds per nm², for the two new faces together.", "The slab is bare and stoichiometric. A learned potential (PET-OMat, with Tb for Gd) chose its cut and starting positions, from which r²SCAN relaxed it. A reconstruction may have been missed, and no other thickness was tried.", "The remaining notes are on the crystal's structure and ground state.", "r²SCAN can choose the wrong magnetic order in a metal."], "structure": {"cell": {"a": 7.545, "c": 4.013}, "sites": [["Gd", "2c", "1/3", "2/3", 0], ["Zn", "3f", 0.1898, 0, 0], ["Zn", "3g", 0.7134, 0, 0.5], ["Ge", "3g", 0.3853, 0, 0.5]], "relaxed_in": "r²SCAN", "starting_structure": "a measured one from the Crystallography Open Database", "slab": {"atoms": 44, "thickness_A": 13.1, "surface_cell": {"a": 7.54, "b": 8.03, "gamma": 90.0}}}, "values": {"surface_energy_J_per_m2": 1.18, "work_function_eV": 3.73, "tensile_surface_stress_averaged_over_directions_N_per_m": -0.1, "outer_atoms_move_out_from_slab_middle_A": {"Ge": 0.04}, "moment_within_spheres_of_topmost_atoms_μB": {"Gd": 7.11}, "their_moment_within_spheres_in_the_crystal_μB": {"Gd": 7.11}}, "ground_state": {"method": "r²SCAN", "program": "dft", "energy_above_hull_meV_per_atom": 0, "magnetic_order": "antiferromagnetic"}, "run_times": {"this_property": ["The learned potential PET-OMat, first guess at the structure, which DFT may not use (22 atoms): 11 s on 4 vCPUs (Intel Xeon).", "The learned potential PET-OMat, screening and relaxations of candidate slabs, 3 runs (at most 96 atoms): from 47 s (1 face) to 2.2 min (6 faces) on 16 vCPUs (AMD EPYC), summing to 5.0 min.", "r²SCAN relaxation in a fixed cell, 4 runs (spin-polarised, cell with vacuum): from 2.6 min (44 atoms, 25 k-points, 6 steps) to 27 min (88 atoms, 12 k-points, 8 steps) on 16 vCPUs, summing to 40 min.", "r²SCAN single point, 5 runs (spin-polarised): from 82 s (22 atoms, 576 k-points) to 20 min (88 atoms, 25 k-points, cell with vacuum) on 16 vCPUs (Intel Xeon), summing to 37 min.", "r²SCAN single point, 2 runs (spin-polarised): 13 s (22 atoms, 600 k-points) and 17 s (88 atoms, 25 k-points, cell with vacuum) on one H100 GPU.", "Together these used 22 vCPU-hours and 30 s of an H100.", "These runs were for 4 cuts of its faces together."]}}